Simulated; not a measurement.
{"formula": "Nb2CS", "space_group": "P6_3/mmc", "property": "vacancy", "of": {"defect": "Nb vacancy", "charge": 0}, "method": {"name": "r²SCAN supercell, relaxed in a fixed cell", "program": "dft", "known_error": "In 25 pure metals the vacancy's energy was 0.3 eV from the measured one on average and up to 1.1 eV off; no alloy or metallic compound was checked, and of magnetic compounds only two oxides, whose O vacancies were 0.3 and 0.9 eV too high."}, "notes": ["It is in a supercell of 72 atoms that repeats every 10.0 Å.", "In the compound the chemical potential of Nb is at most its element's, and wherever it is lower, the vacancy costs less by as much."], "caution": "Some of these results are doubtful; see the notes after them.", "structure": {"cell": {"a": 3.325, "c": 11.542}, "sites": [["Nb", "4f", "1/3", "2/3", 0.5941], ["C", "2a", 0, 0, 0], ["S", "2c", "1/3", "2/3", 0.25]], "relaxed_in": "r²SCAN", "starting_structure": "a calculated one from the Materials Project"}, "values": {"formation_energy_with_its_atom_put_in_its_element_eV": 1.34, "the_same_with_no_atom_moved_eV": 1.75, "element_as": "bcc Nb (space group Im-3m)", "change_of_net_moment_muB": 0.0}, "ground_state": {"method": "r²SCAN", "program": "dft", "energy_above_hull_meV_per_atom": 18, "magnetic_order": "none"}, "notes_on_the_results": {"notes": ["The energy with no atom moved is rough, since it adds the gain by relaxing as found on the relaxation's coarser k-points.", "Relaxing moves the nearest atoms: 3 C by 0.04 Å inwards; 3 S by under 0.01 Å.", "The final run's finer k-points lowered the vacancy's energy by 0.08 eV, which is included. A learned potential (PET-OMat) gave DFT its first guess, and found no other low minimum by pushing the atoms around this vacancy."]}, "run_times": {"this_property": ["The learned potential PET-OMat, relaxations of a supercell with a vacancy (71 atoms, 1 defect position): 24 s on 16 vCPUs (Intel Xeon).", "r²SCAN relaxation in a fixed cell, 2 runs (3×3×3 k-mesh): 48 s (71 atoms, 7 steps) and 54 s (72 atoms, 5 steps) on 16 vCPUs (AMD EPYC).", "r²SCAN single point, 4 runs (71 atoms): from 26 s (3×3×3 k-mesh) to 95 s (180 k-points) on 16 vCPUs (AMD EPYC), summing to 3.8 min.", "r²SCAN single point, 2 runs (8 atoms): 8 s (243 k-points) and 19 s (1,620 k-points) on 4 vCPUs (AMD EPYC).", "Together these used 97 vCPU-minutes.", "Its runs, timed or not, include those on the perfect crystal, but not any shared ones behind its element's energy."]}}